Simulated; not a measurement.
{"formula": "BaMoO4", "space_group": "P2_1/m", "property": "effective masses", "method": {"name": "r²SCAN without spin–orbit coupling or phonons, as the bare bands' conductivity masses, averaged over each edge's carriers at 300 K", "program": "The DFT code and BoltzTraP2 26.3.1"}, "notes": ["A carrier's mass is the harmonic mean over directions.", "The distance to the next band is the least at one k-point, among the states within 0.1 eV of the edge.", "Coordinates of k are in the reciprocal axes of the conventional cell.", "The remaining notes are on the crystal's structure and ground state.", "In a wide-gap oxide of Ti, V, Nb, Ta, Mo or W, the gap in r²SCAN is typically 0 to 15% below the measured edge of absorption, by our tests."], "caution": "Some of these results are doubtful; see the notes after them.", "structure": {"cell": {"a": 4.746, "b": 5.871, "c": 7.492, "beta": 98.77}, "sites": [["Ba", "2e", 0.1579, 0.25, 0.3157], ["Mo", "2e", 0.4341, 0.25, 0.789], ["O", "2e", 0.3615, 0.25, 0.012], ["O", "2e", 0.8044, 0.25, 0.7893], ["O", "4f", 0.3055, 0.0088, 0.6559]], "relaxed_in": "r²SCAN", "starting_structure": "a calculated one from the Alexandria database"}, "values": {"electron_mass_mₑ": 7.4, "electron_masses_by_direction_mₑ": {"along b": 4.2, "at 27° from the normal to the bc plane": 10, "at 3° from [10−1]": 14}, "electron_density_of_states_mass_mₑ": 15, "effective_density_of_conduction_states_at_300_K_per_cm3": 1.4e+21, "conduction_bottom_at": "near k = (0.39, 0, 0.22)", "distance_to_the_next_conduction_band_eV": 0.0, "hole_mass_mₑ": 3.7, "hole_masses_by_direction_mₑ": {"along a": 1.5, "normal to the ab plane": 8.6, "along b": 31}, "hole_density_of_states_mass_mₑ": 7.9, "effective_density_of_valence_states_at_300_K_per_cm3": 5.6e+20, "valence_top_at": "near k = (0.5, 0.23, −0.5)", "distance_to_the_next_valence_band_eV": 0.0}, "ground_state": {"method": "r²SCAN", "program": "dft", "energy_above_hull_meV_per_atom": 55, "magnetic_order": "none"}, "notes_on_the_results": {"notes": ["The remaining notes are on the crystal's structure and ground state.", "The crystal lies 55 meV per atom above another structure of this formula, a measured one (COD 2300459) in space group I4_1/a."], "on_the_method": {"known_error": "We have no test on bands as narrow as its electrons' and holes', whose masses depend strongly on the functional, and whose real carriers often hop as small polarons."}}, "run_times": {"this_property": ["r²SCAN single point with band energies, 5 runs (12 atoms, 40 k-points): from 8 s (bands at 84 k-points) to 19 s (bands at 320 k-points) on 16 vCPUs (AMD EPYC), summing to 62 s.", "r²SCAN single point with band energies (12 atoms, 40 k-points, bands at 2 k-points): 11 s on 4 vCPUs (AMD EPYC).", "BoltzTraP2, band interpolation and Boltzmann transport (12 atoms, 9 bands, 602 irreducible k-points): 10 s on 4 vCPUs (AMD EPYC).", "Together these used 18 vCPU-minutes."]}}